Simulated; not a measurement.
{"formula": "YCrSeO6", "space_group": "P-31c", "property": "lattice thermal conductivity", "of": {"temperature_K": 600}, "method": {"name": "the phonons' Boltzmann equation with three-phonon, four-phonon and isotope scattering but none by spins, and wave-like tunnelling between branches, on forces from r²SCAN+U", "program": "The DFT code, phono3py 4.13 and FourPhonon 1.3, with our own scripts for the force constants", "known_error": "In our test of r²SCAN near 300 K on 44 crystals that are bonded in three dimensions, it lay typically 13% above single crystals' measured values and 50% above polycrystals', and one in ten was off by a factor of 2. None of those was a metal or a magnet, or held hydrogen."}, "notes": ["The crystal is taken as perfectly ordered, and any mixing of its elements on one kind of site, as in a solid solution, would usually lower the conductivity, and greatly if their masses differ widely.", "The conductivity is a mean over directions, for the perfect lattice as it is at 0 K, whether or not that survives to this temperature.", "The force constants were fitted to the forces in 40 randomly displaced supercells, with Born charges found by perturbation theory with PBEsol+U, on the crystal as relaxed in that, with a U of 2.8 eV on Cr.", "The strongest bonds set the cubic forces' share, which says little of a loosely held atom.", "The carriers' medians are weighted by the heat that each mode carries, and that of the free path needn't be the product of the other two. These medians follow whichever modes still carry the heat, so more scattering can raise them.", "Branches are counted from the lowest at each wavevector.", "The phonons' mesh has 405 wavevectors, and a listed mode's share of the heat is that of all its equivalent wavevectors together. The modes nearest Γ also stand for the longer waves that the mesh misses, so their shares, and those of the lowest frequencies, depend on the mesh.", "Tunnelling between branches is in the conductivity, and is left out of the shares of the heat and of the medians.", "The heat capacity and the diffusivity too are the vibrations' alone.", "Wavevectors q are in the reciprocal axes of the conventional cell.", "The remaining notes are on the crystal's structure and ground state.", "In our tests on oxides, the gap in r²SCAN with a U missed measured ones by 0.5 eV on average, and was about as often too wide as too narrow.", "r²SCAN+U can choose the wrong magnetic order, or give one to a crystal that really has none."], "structure": {"cell": {"a": 4.969, "c": 9.638}, "sites": [["Y", "2b", 0, 0, 0], ["Cr", "2c", "1/3", "2/3", 0.25], ["Se", "2d", "2/3", "1/3", 0.25], ["O", "12i", 0.0249, 0.3788, 0.6437]], "relaxed_in": "r²SCAN+U (U = 1 eV on Cr)", "starting_structure": "a calculated one from the Open Quantum Materials Database"}, "values": {"conductivity_W_per_m_K": 6.1, "conductivity_by_axis_W_per_m_K": {"a": 6.7, "b": 6.7, "c": 5.0}, "isotopically_pure_conductivity_W_per_m_K": 6.1, "conductivity_in_100_nm_grains_W_per_m_K": 4.9, "conductivity_by_axis_within_one_100_nm_grain_W_per_m_K": {"a": 5.4, "b": 5.4, "c": 3.9}, "frequency_below_which_heat_is_carried_in_100_nm_grains_cm-1": {"50%": 107, "90%": 354}, "percent_of_heat_by_the_lowest_three_branches_in_100_nm_grains": 54, "lattice_thermal_diffusivity_mm2_per_s": 1.9, "isochoric_heat_capacity_MJ_per_m3_K": 3.29, "heat_carriers": {"median_free_path_nm": 16, "median_speed_km_per_s": 3.4, "median_lifetime_ps": 4.6, "percent_of_heat_capacity_that_carries_half_the_heat": 1.4}, "frequency_below_which_heat_is_carried_cm-1": {"50%": 93, "90%": 288}, "percent_of_heat_by_frequency_cm-1": {"0 to 50": 16, "50 to 100": 38, "100 to 150": 26, "150 to 200": 4, "200 to 250": 3, "250 to 300": 3, "300 to 350": 1, "350 to 400": 4, "over 400": 4}, "percent_of_heat_by_branch": {"1": 18, "2": 19, "3": 24, "4": 8, "5": 8, "6": 3, "7 to 54": 20}, "modes_that_carry_the_most_heat": [{"branch": 3, "at": "q = (1/9, 0, 0)", "equivalent_wavevectors": 6, "frequency_cm-1": 68, "speed_km_per_s": 7.7, "lifetime_ps": 14, "percent_of_heat": 8.0}, {"branch": 3, "at": "q = (1/9, 0, 1/5)", "equivalent_wavevectors": 12, "frequency_cm-1": 81, "speed_km_per_s": 7.2, "lifetime_ps": 6.5, "percent_of_heat": 5.5}, {"branch": 1, "at": "q = (1/9, 0, 1/5)", "equivalent_wavevectors": 12, "frequency_cm-1": 43, "speed_km_per_s": 3.8, "lifetime_ps": 22, "percent_of_heat": 5.1}, {"branch": 2, "at": "q = (1/9, 0, 1/5)", "equivalent_wavevectors": 12, "frequency_cm-1": 44, "speed_km_per_s": 4.4, "lifetime_ps": 10, "percent_of_heat": 3.3}, {"branch": 3, "at": "q = (0, 0, 1/5)", "equivalent_wavevectors": 2, "frequency_cm-1": 45, "speed_km_per_s": 6.4, "lifetime_ps": 28, "percent_of_heat": 3.2}, {"branch": 2, "at": "q = (1/9, 0, 0)", "equivalent_wavevectors": 6, "frequency_cm-1": 41, "speed_km_per_s": 4.7, "lifetime_ps": 9.4, "percent_of_heat": 2.1}, {"branch": 5, "at": "q = (1/9, 0, 2/5)", "equivalent_wavevectors": 12, "frequency_cm-1": 107, "speed_km_per_s": 5.8, "lifetime_ps": 4.3, "percent_of_heat": 1.9}, {"branch": 1, "at": "q = (1/9, 0, 0)", "equivalent_wavevectors": 6, "frequency_cm-1": 29, "speed_km_per_s": 3.2, "lifetime_ps": 15, "percent_of_heat": 1.6}], "heat_capacity_weighted_anharmonic_linewidth_percent_of_frequency": 1.8, "cubic_forces_at_classical_thermal_displacements_percent_of_harmonic": 17, "four_phonon_percent_of_heat_carrying_phonons_scattering": 7, "tunnelling_percent_of_conductivity": 8}, "ground_state": {"method": "r²SCAN+U", "program": "dft", "energy_above_hull_meV_per_atom": 39, "magnetic_order": "antiferromagnetic"}, "notes_on_the_results": {"notes": ["The forces are those of the antiferromagnetic state that was calculated, at 0 K. Its spins then have less symmetry than the crystal, so the fit averages the force constants over their domains, and misses the harmonic forces by 1.1%. Heat that the spins carry is left out, and so is their scattering of phonons. That scattering would lower the lattice's part, above all where the spins are disordered. In our test at 300 K, MnF₂, MnO and MnTe, and NiO and Fe₂O₃ with a U, came out at 0.7 to 1.4 times their measured conductivities, but Cr₂O₃ at 3.4 times.", "The conductivity would be 7% higher without four-phonon scattering, and 1% higher in the relaxation-time approximation.", "Our own correction for the longest sound waves, which phono3py's mesh samples poorly, gives 11% of the conductivity.", "The grains' walls are taken to scatter every phonon. The conductivity in grains includes 0.52 W/(m K) of tunnelling, which was calculated again with the walls' scattering added to the modes' widths. The values by axis within one grain include tunnelling.", "Tunnelling isn't calculated again for the mean values without four-phonon scattering and with one isotope of each element, but is held at 0.52 W/(m K).", "By the fitted force constants, the lowest optical mode at Γ is 113 cm⁻¹, moving the atoms mostly perpendicular to c, with 41% of its kinetic energy on O, 35% on Se and 24% on Cr; and the lowest mode of the waves that double the cell, at M, is 67 cm⁻¹, moving the atoms mostly perpendicular to c, with 51% of its kinetic energy on Y, 20% on O, 16% on Se and 12% on Cr. A mode can be low because its atoms are heavy, so these shares needn't show which atom is held most loosely.", "A separate calculation of its harmonic spectrum, by frozen waves, found no imaginary mode at its own wavevectors."]}, "run_times": {"this_property": ["Drawing of randomly displaced supercells: 2 s on 4 vCPUs (AMD EPYC).", "r²SCAN+U single point, 44 runs (spin-polarised): from 21 s (108 atoms, 3 k-points) to 86 s (180 atoms, 4 k-points) on 16 vCPUs (AMD EPYC), summing to 33 min.", "PBEsol+U single point (36 atoms, 24 k-points, spin-polarised): 27 s on 4 vCPUs (AMD EPYC).", "PBEsol+U single point (36 atoms, 96 k-points, spin-polarised): 27 s on 16 vCPUs (AMD EPYC).", "PBEsol+U relaxation (36 atoms, 24 k-points, spin-polarised, 5 steps): 21 s on 16 vCPUs (AMD EPYC).", "PBEsol+U single point with band energies, 3 runs (36 atoms, 96 k-points, spin-polarised): from 36 s (bands at 34 k-points) to 53 s (bands at 70 k-points) on 16 vCPUs (AMD EPYC), summing to 2.1 min.", "PBEsol+U DFPT permittivity and Born charges with their ground state (36 atoms, 54 k-points, further k-points of its own for the field's response, spin-polarised): 2.8 min on 16 vCPUs (AMD EPYC).", "phono3py and FourPhonon, phonon Boltzmann transport with three-phonon scattering and randomly sampled four-phonon processes, after a fit of force constants to given forces (18 atoms, 405 three-phonon q-points): 4.2 min on 16 vCPUs (Intel Xeon).", "Together these used 12 vCPU-hours."]}}